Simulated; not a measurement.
{"step": "N2* → 2 N*", "face": "NbSi₂(10-12)", "about": "Part of a network of reactions for the thermal atomic layer deposition of NbSi2 on itself. The slab was cut from the crystal at rev-vdW-DF2's lattice (a = 4.810, c = 6.607 Å), and is 7.6 Å thick, with its lowest 52% of atoms held and Si outermost. In rev-vdW-DF2 it had the lowest surface energy, by only 1 to 3%, of 24 endings of 6 low-index faces that aren't polar, each in its smallest cell, at chemical potentials midway between those of the film's equilibria with its two neighbouring solids. In rev-vdW-DF2's tests of this slab with Cl, CO and an adatom, a finer k-mesh than the energies' moved an energy of adsorption by up to 0.006 eV (0.5%), a wider cell (where the site was the same) by 0.01 eV (1.0%), and more held layers by 0.03 eV (2.5%), where the percentages are of those energies' mean size.", "method": "Plane-wave PAW DFT in our DFT code. rev-vdW-DF2 made the structures and vibrations, from starts that learned potentials proposed, and r²SCAN+rVV10, optB88-vdW and RPBE are single points on those structures. optB88-vdW is close kin to rev-vdW-DF2, so their agreement shows little, and RPBE has no dispersion, so it binds large fragments too weakly. A star marks what is adsorbed. Each fragment is alone in its cell on a clean face, where a film that grows is crowded and rough. Energies are electronic, with no zero-point energy unless they say so. The slab is Nb27Si60, with its lowest 45 atoms held, in a cell of 1.53 nm² by 22.5 Å, with a dipole correction. Its k-mesh is 2×2 shifted for structures and 3×3 shifted for energies, which are extrapolated from a Gaussian smearing of 0.2 eV. Each energy had a search for lower electronic states. rev-vdW-DF2's also tested for a magnet, and the other methods have spin only where it found one. Wavenumbers are with the slab held still, so by the reduced mass the stretch of a bond to one of its atoms is too low, by up to about half where that atom is much the lighter. Reactants and products are each at their lowest found, and apart, from runs that aren't among those timed here. Free molecules and solids were relaxed in rev-vdW-DF2 too, in cells and meshes of their own, and each method has one cutoff for them and the slab. Atoms count as bonded within 1.22 times the sum of their covalent radii plus 0.1 Å, and hollows of different stacking aren't told apart.", "search": "The learned potential PET-MAD began 18 scans and 40 guesses with the bonds half made, and refined the lowest, which it also tried at 24 other places. Another learned potential climbed from 32 copies of the lowest tops. DFT tried 2 of the lowest paths, and a lower one may exist. Moves between sites and conformers are taken to be faster than the step. One calculator jumped between all these structures, which is the likely cause of any warning on its trajectory's energy.", "known_errors": ["Against 15 barriers of small molecules on Ru, Rh, Ir and NiAl, derived from measurements (three are those of functionals that match molecular beams, one of them RPBE), the mean absolute error was 0.41 eV (46% of the mean size) in rev-vdW-DF2, 0.50 (55%) in r²SCAN+rVV10, 0.35 (39%) in optB88-vdW and 0.16 (18%) in RPBE. On average rev-vdW-DF2 put the 7 from the gas 0.56 eV (77%) too low, the 5 splittings on the surface 0.29 eV (31%) too low and the 3 recombinations 0.28 eV (22%) too high. In rev-vdW-DF2, 29 differences between them of over 0.2 eV (0.87 on average) were 58% off, and 86% had the right sign. So rev-vdW-DF2 missed our pass mark (0.2 eV and 25%, with differences under 50% off and 85% right in sign). RPBE met it. Trends between faces are barely tested. No measured case had a halogen, a precursor or a large ligand, or was on Mo or a silicide.", "A random 162 steps were searched again on PET-MAD alone, about three times as hard and from another seed. In rev-vdW-DF2 its top was over 0.1 eV lower (about 14% of a typical barrier) in 24, and that much higher in 11. Only 10 of the lower ones were converged saddles that lead to the products, and those were at most 0.5 eV lower.", "As a test of the program alone, VASP made r²SCAN+rVV10 single points on the same structures for 1099 steps of smaller fragments without spin. Its barriers differed from our DFT code's by a mean 0.004 eV (0.6% of their mean size), and by at most 0.03."], "outcome": "The top is a saddle that was converged on DFT's forces, with a negative curvature along its mode. DFT relaxations from its two sides gave the structures before and after it. Those could stop at 0.05 eV/Å, so either may be a shelf and no true minimum.", "top_above_the_reactants_eV": {"rev-vdW-DF2": 0.6, "r²SCAN+rVV10": 0.68, "optB88-vdW": 0.56, "RPBE": 1.04, "range": "0.48 eV, 67% of their mean size (0.12 eV without RPBE)"}, "top_above_the_free_molecule_eV": {"rev-vdW-DF2": 0.15, "r²SCAN+rVV10": 0.23, "optB88-vdW": 0.12, "RPBE": 1.0, "range": "0.88 eV, 235% of their mean size (0.11 eV without RPBE)", "signs": "agree"}, "reaction_energy_eV": {"rev-vdW-DF2": -2.04, "r²SCAN+rVV10": -2.08, "optB88-vdW": -2.17, "RPBE": -1.44, "range": "0.73 eV, 38% of their mean size (0.13 eV without RPBE)", "signs": "agree"}, "rates": {"about": "By transition-state theory, at kT/h over the highest in free energy of the top and the two sides, with no tunnelling, diffusion or count of equivalent paths. Where two fragments meet, a constant is per site, and is to be multiplied by both coverages. The adsorbate's atoms vibrate harmonically on a rigid slab, with imaginary modes and those under 50 cm⁻¹ raised to that, which understates the entropy of what is loosely bound.", "°C": [200, 300, 400], "forward": {"rev-vdW-DF2_zero_point_change_to_the_top_eV": -0.05, "rev-vdW-DF2_prefactor_over_the_top_at_300_°C_per_s": "3.5e+11", "log10_rate_constant_per_s": {"rev-vdW-DF2": [5.7, 6.7, 7.4], "r²SCAN+rVV10": [4.9, 6.0, 6.8], "optB88-vdW": [6.1, 7.1, 7.7], "RPBE": [1.0, 2.9, 4.1], "range": [5.1, 4.2, 3.6], "range_without_RPBE": [1.2, 1.1, 0.9]}}, "backward": {"rev-vdW-DF2_zero_point_change_to_the_top_eV": -0.03, "rev-vdW-DF2_prefactor_over_the_top_at_300_°C_per_s": "7.3e+12", "log10_rate_constant_per_s": {"rev-vdW-DF2": [-15.0, -10.1, -6.6], "r²SCAN+rVV10": [-16.3, -11.2, -7.6], "optB88-vdW": [-15.9, -10.9, -7.3], "RPBE": [-13.3, -8.7, -5.5], "range": [3.0, 2.5, 2.1], "range_without_RPBE": [1.3, 1.1, 1.0]}}, "from_the_gas": {"about": "Of an ideal gas that is trapped at every collision, and then either leaves or takes this step, on 15 sites a nm².", "collisions_per_site_and_s_at_10_Pa": [15000.0, 14000.0, 13000.0], "log10_chance_per_collision": {"rev-vdW-DF2": [-5.5, -5.1, -4.9], "r²SCAN+rVV10": [-6.3, -5.8, -5.4], "optB88-vdW": [-5.1, -4.8, -4.6], "RPBE": [-14.5, -12.6, -11.2], "range": [9.4, 7.8, 6.6], "range_without_RPBE": [1.2, 1.0, 0.8]}}}, "in_rev-vdW-DF2": {"apart": {"N2*": "N to 1 Nb", "N*": "N to 2 Nb and 1 Si"}, "along_the_path": {"before": {"eV_against_the_top_on_the_structures_mesh": -0.28, "parting_N1–N2_Å": 1.41, "bonded": "N to 1 Nb and 2 Si; N to 1 Nb and 1 Si"}, "top": {"eV_against_the_top_on_the_structures_mesh": 0.0, "parting_N1–N2_Å": 1.76, "bonded": "N to 1 Nb and 2 Si; N to 1 Nb and 1 Si"}, "after": {"eV_against_the_top_on_the_structures_mesh": -2.46, "parting_N1–N2_Å": 2.68, "bonded": "N to 1 Nb and 3 Si; N to 2 Nb and 1 Si"}}, "at_the_top": {"bonds_to_the_slab_Å": {"N1–Si(s)": [1.79, 1.82], "N1–Nb(s)": [2.26], "N2–Si(s)": [1.76], "N2–Nb(s)": [2.07]}, "own_bonds_Å": {"N1–N2": 1.76}, "bader_charge_e": -2.83, "bader_charges_e": {"N1": -1.61, "N2": -1.22}, "work_function_eV": {"clean": 4.98, "with_it": 5.0}, "d_band_centre_of_the_bonded_atoms_when_clean_eV": 0.59, "largest_move_of_a_slab_atom_Å": 0.45, "wavenumbers_cm-1": "463i 347 428 447 554 656", "structure_Å": "N1 0.00 0.00 0.26; N2 1.66 -0.58 0.32; Nb(s) 1.34 0.27 -1.54; Si(s) -1.27 -0.90 -0.61; Si(s) -0.18 1.80 0.11; Si(s) 2.10 -2.20 -0.21"}}, "notes": ["No barrier was sought between the gas and its adsorbed state."], "notes_on_the_results": {"doubts": ["N* moves an atom of the slab by 0.78 Å, so it doesn't simply lie on the face as that was cut."]}, "run_times": ["a search for a fragment's poses with the learned potential PET-MAD (89 atoms): 163 s on 16 vCPUs (AMD EPYC).", "a search for a step's saddles with the learned potential PET-MAD (89 atoms): 612 s on 16 vCPUs (Intel Xeon).", "rev-vdW-DF2 search for a saddle and its ends in our DFT code, with the learned potential PET-MAD choosing the steps (89 atoms): 690 s on 16 vCPUs (Intel Xeon).", "rev-vdW-DF2 relaxation of a slab in our DFT code (87 atoms): 33 s on 16 vCPUs (AMD EPYC).", "rev-vdW-DF2 single point on a slab in our DFT code, with a search for lower electronic states, 3 runs (87 to 89 atoms): 16 to 177 s each on 16 vCPUs (AMD EPYC).", "r²SCAN+rVV10 single point on a slab in our DFT code, with a search for lower electronic states, 2 runs (87 to 89 atoms): 97 to 126 s each on 16 vCPUs (AMD EPYC).", "optB88-vdW single point on a slab in our DFT code, with a search for lower electronic states, 2 runs (87 to 89 atoms): 36 to 53 s each on 16 vCPUs (AMD EPYC, Intel Xeon).", "RPBE single point on a slab in our DFT code, with a search for lower electronic states, 2 runs (87 to 89 atoms): 31 to 86 s each on 16 vCPUs (AMD EPYC, Intel Xeon).", "searches for saddles and their ends with a learned potential, and not DFT (89 atoms): 14 s on one shared H100.", "rev-vdW-DF2 force constants of an adsorbate by finite differences in our DFT code (89 atoms): 181 s on 16 vCPUs (AMD EPYC)."]}